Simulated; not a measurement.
{"formula": "TiTa2O6", "space_group": "P4_2/mnm", "property": "surface energy and work function", "of": {"face": "(1 0 0)", "termination": "3 O, with TiTa2 at 0.96 Å beneath it as cut"}, "method": {"name": "r²SCAN on a slab", "program": "dft", "known_error": "In our r²SCAN tests on four faces of Fe and Ni, work functions were 0.25 to 1.0 eV too low, and Fe's mean surface energy matched measurement; other magnets' are untested."}, "notes": ["The slab was started in the crystal's magnetic order, and no other was tried at the face.", "The surface stress is rough: in our test on one face of a metal, it went from 0.8 to 1.9 N/m with the mesh and the thickness.", "The moments are sizes, for each element's outermost atoms, however deep those lie. Each is within a sphere whose radius is about 0.4 of its atom's shortest bond, so a change in that bond at the face changes the value by that alone.", "The cut breaks 9.2 Ta–O (2.00 to 2.01 Å) and 4.6 Ti–O (2.10 Å) bonds per nm², for the two new faces together.", "The slab's atoms weren't shaken in DFT, so any distortion that orders the orbitals at the face may have been missed. In our tests with a U on six faces whose ions have a choice of orbitals, shaking lowered two surface energies, by 12 and 23%.", "The slab is bare and stoichiometric. A learned potential (PET-OMat) chose its cut and starting positions, from which r²SCAN relaxed it. A reconstruction may have been missed, and no other thickness was tried.", "The values leave out spin–orbit coupling.", "The remaining notes are on the crystal's structure and ground state.", "Without a U, r²SCAN can turn an insulating oxide or halide with moments into a metal.", "r²SCAN can give a metal moments that are too large, or that the real one lacks, and can choose the wrong order."], "caution": "Some of these results are doubtful; see the notes after them.", "structure": {"cell": {"a": 4.796, "c": 9.064}, "sites": [["Ti", "2a", 0, 0, 0], ["Ta", "4e", 0, 0, 0.3288], ["O", "4f", 0.3093, 0.3093, 0], ["O", "8j", 0.295, 0.295, 0.3276]], "relaxed_in": "r²SCAN", "starting_structure": "a calculated one from the Alexandria database", "slab": {"atoms": 108, "thickness_A": 14.4, "surface_cell": {"a": 9.59, "b": 10.25, "gamma": 117.8}}}, "values": {"surface_energy_J_per_m2": 1.05, "work_function_eV": null, "tensile_surface_stress_averaged_over_directions_N_per_m": -0.1, "outer_atoms_move_out_from_slab_middle_A": {"O": -0.01}, "moment_within_spheres_of_topmost_atoms_μB": {"Ti": 0.57}, "their_moment_within_spheres_in_the_crystal_μB": {"Ti": 0.9}}, "ground_state": {"method": "r²SCAN", "program": "dft", "energy_above_hull_meV_per_atom": 24, "magnetic_order": "antiferromagnetic"}, "notes_on_the_results": {"notes": ["The crystal has next to no gap, but the slab has one of 0.39 eV, and its Fermi level is taken at the middle of that. So its levels are unreliable, and aren't given as values.", "In r²SCAN+U (U = 1.4 eV on Ti) the crystal has a gap of 0.43 eV. Here it's relaxed and cut without the U, which our slabs keep only for closed shells, or for magnets with a clear gap. The slab's d or f electrons may still have settled in other orbitals than the crystal's, which isn't checked directly."]}, "run_times": {"this_property": ["The learned potential PET-OMat, first guess at the structure, which DFT may not use (36 atoms): 10 s on 4 vCPUs (Intel Xeon).", "The learned potential PET-OMat, screening and relaxations of candidate slabs, 5 runs: from 8 s (at most 96 atoms) to 6.9 min (at most 170 atoms, 8 faces) on 16 vCPUs, summing to 12 min.", "r²SCAN relaxation in a fixed cell, 5 runs (spin-polarised, cell with vacuum): from 3.1 min (108 atoms, 16 k-points, 9 steps) to 13 min (144 atoms, 16 k-points, 11 steps) on 16 vCPUs, summing to 32 min.", "r²SCAN single point, 6 runs (spin-polarised): from 1.7 min (36 atoms, 504 k-points) to 14 min (144 atoms, 25 k-points, cell with vacuum) on 16 vCPUs, summing to 27 min.", "r²SCAN single point with band energies, 2 runs (bands at 14 k-points, spin-polarised, cell with vacuum): 3.6 min (108 atoms, 36 k-points) and 14 min (144 atoms, 25 k-points) on 16 vCPUs.", "Together these used 24 vCPU-hours.", "These runs were for 3 cuts of its faces together."]}}